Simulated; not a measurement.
{"formula": "Ba2RhPdGa6", "space_group": "R-3m", "property": "optical response and colour of a metal", "method": {"name": "r²SCAN", "program": "dft", "known_error": "In our tests on 21 metals, its reflectance near 633 nm missed the measured one by 4 percentage points in the median, but by 19 to 28 in copper, TiN and AuAl₂, and in an earlier test by 38 in VN."}, "notes": ["The spectrum is that of independent particles, without local fields or spin–orbit coupling. The free electrons' damping isn't calculated, but taken as 0.1 eV. The transitions between bands are smeared by 0.1 eV, and their lifetimes, which would smooth peaks and dips, are left out.", "A reflectance is a flat surface's at normal incidence, and the colour is that of its mirror reflection in daylight. They and ε are means over polarisations. The film is free-standing and has that mean ε, and the sunlight is AM1.5G. The sphere is far smaller than the wavelength, and a value for a range is a mean over photon energy. The dip is the lowest clear local minimum from 390 to 750 nm, and its place is only rough.", "The lowest plasmon is taken as the first energy at which ε₁ rises through zero with an ε₂ under 2, or under 5 if that zero is sharp. The strongest peak of energy loss can lie far higher. Over 8 eV ε₁ often grazes zero, so the plasmon can be many eV wide, and another zero could have counted. Its energy hasn't been tested against measurement."], "structure": {"cell": {"a": 6.585, "c": 17.788}, "sites": [["Ba", "6c", 0, 0, 0.2061], ["Rh", "3a", 0, 0, 0], ["Pd", "3b", 0, 0, 0.5], ["Ga", "18h", 0.1343, 0.8657, 0.6159]], "relaxed_in": "r²SCAN", "starting_structure": "a calculated one from the Alexandria database"}, "values": {"unscreened_plasma_energy_of_free_electrons_eV": 2.49, "least_unscreened_plasma_energy_over_polarisations_eV": 2.28, "polarisation_of_plasmon_and_onset": "across c", "lowest_plasmon_eV": 11.69, "interband_onset_eV": null, "reflectance_percent": {"450 nm": 56, "550 nm": 59, "633 nm": 54, "650 nm": 53}, "permittivity_at_633_nm": {"ε1": 3.3, "ε2": 21}, "dip_in_reflectance": {"wavelength_nm": 670, "reflectance_percent": 52}, "interband_ε2": {"0.5 eV": 52, "0.75 eV": 45, "1 eV": 33, "1.25 eV": 34, "1.5 eV": 28, "2 eV": 21, "3 eV": 13, "5 eV": 5.9}, "colour_CIELAB": {"L*": 80, "a*": -3, "b*": 2, "C*": 4}, "sunlight_absorbed_by_an_opaque_piece_percent": 42, "daylight_through_a_10_nm_film_percent": 21, "width_of_hyperbolic_range_eV": 0.0, "absorption_of_a_small_sphere_in_water_um2_per_um3": {"400 to 700 nm": 16, "700 to 1350 nm": 4.9}, "mean_interband_ε2_from_800_to_2500_nm": 38}, "ground_state": {"method": "r²SCAN", "program": "dft", "energy_above_hull_meV_per_atom": 34, "magnetic_order": "none"}, "notes_on_the_results": {"notes": ["The free electrons' plasma energy is 2.49 eV (2.6 across c and 2.3 along c). The plasmon is given for light polarised across c, where the crystal conducts best. That polarisation's ε₁ first rises through zero at 0.42 eV, but with an ε₂ of 60 that is too damped to count as a plasmon. The lowest zero that is sharp, or has little loss, is the plasmon at 11.69 eV.", "For light polarised across c, the ε₂ of the transitions between bands is already over 1 at 0.3 eV, the lowest energy that is looked at, so no onset is given. A clear window, in which it stays under 1 just above the plasmon, is looked for only where the plasmon lies under 5 eV.", "At 633 nm, by axis, ε is 8.3 + 22i across c and −6.9 + 19i along c. Depending on the polarisation, it reflects 51% across c and 61% along c, a contrast of 10 points.", "The absorption of a small sphere of it in water has no strong, clear peak between 0.5 and 5 eV, but rises to 79 μm² per μm³ by 5 eV. The sphere's plasmon needs ε₁ near −3.5 and a small ε₂.", "From 1.21 eV to 2.24 eV, ε₁ is negative for one polarisation and positive for another, and that is the widest of several such stretches. But to count as hyperbolic it has to be larger in size than ε₂ in both, and no such range is 0.05 eV wide. Within that stretch it comes nearest at 1.98 eV, where ε is 8.3 + 22i across c and −7.0 + 19i along c."]}, "run_times": {"this_property": ["r²SCAN single point with independent-particle optics (10 atoms, 320 k-points, 150 bands, k·p interpolation between the k-points): 1.8 min on 4 vCPUs (AMD EPYC)."]}}